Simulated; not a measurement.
{"formula": "SnTe", "space_group": "Fm-3m", "property": "the elastic constants, and the bulk, shear and Young's moduli", "method": {"name": "small strains, starting from the crystal as relaxed in PBE", "program": "our DFT code", "run_in": "PBE", "as_run": ["Our DFT code strained the relaxed crystal, in PBE."], "in_general": "The cell is strained slightly along each independent direction, its atoms are relaxed, and the elastic constants are read from the stresses, in the ground state's own method and magnetic order. The moduli are Hill's means for a dense polycrystal at 0 K. They say how a perfect crystal gives at first, and nothing of when it yields or breaks. Our DFT code, VASP or ABINIT gives the forces and stresses, and our own scripts fit the constants to them. Outside our DFT code they also relax the atoms, and they correct VASP's stress for its cutoff."}, "notes": ["Our DFT code strained the relaxed crystal, in PBE."], "caution": "Some of these results are doubtful; see the notes after them.", "structure": {"cell": {"a": 6.409}, "sites": [["Sn", "4a", 0, 0, 0], ["Te", "4b", 0.5, 0.5, 0.5]], "relaxed_in": "PBE", "starting_structure": "a measured one from the Crystallography Open Database"}, "values": {"bulk_modulus_in_GPa": 41, "shear_modulus_in_GPa": 28, "Young's_modulus_in_GPa": 68}, "notes_on_the_results": {"notes": ["Elastic constants in GPa (atoms relaxed under strains of about 1%): C₁₁ = 115, C₁₂ = 3.2, C₄₄ = 16.8.", "A polycrystal, by Hill's mean: bulk modulus 40.6 GPa, shear modulus 28.0 GPa, Young's modulus 68.2 GPa, Poisson's ratio 0.22. The crystal is so anisotropic that the mean is only a rough guide, since Reuss's and Voigt's bounds put the shear modulus between 23.4 and 32.5 GPa."]}, "run_times": {"this_calculation": ["Our DFT code, PBE relaxation in a fixed cell for the elastic constants, 2 runs (2 atoms, 18×18×18 k-mesh, 1 step): 5 to 10 s each on 16 vCPUs (Intel Xeon)."]}}